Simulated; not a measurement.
{"formula": "ScAm3O6", "space_group": "R-3", "property": "refractive index and optical absorption", "method": {"name": "r²SCAN by independent particles, moved to HSE06's gap, without excitons, local fields, phonons or spin–orbit coupling", "program": "dft", "known_error": "In our test on PbTe, whose gap spin–orbit coupling nearly closes, this method falsely made it a solar cell of 28% efficiency."}, "notes": ["Spin–orbit coupling, which is left out, splits a partly filled f shell, and may change the gap and this spectrum markedly.", "The onsets share the error of HSE06's gap. We have no test on such magnets, and in our tests on four magnetic dioxides of actinides HSE06 missed the measured gap by 0.3 eV on average.", "The remaining notes are on the crystal's structure and ground state.", "Nearly all the compounds of Am from which the hull is built are copies of like elements' compounds, so a missing competing phase is likelier than usual.", "A partly filled 5f shell has several states in r²SCAN, and a calculation can end in one that is up to 0.1 eV per atom above the lowest, with another gap and another ranking of the magnetic orders. In our tests against measurement, r²SCAN bound trivalent americium too weakly, by about 0.8 eV for each Am atom, and tetravalent by 0.4. So it can make americium divalent where it really isn't.", "The ground state's moments on americium are the spins alone, without the orbital moments that spin–orbit coupling brings. In trivalent americium, the usual kind, the orbital moment cancels the spin, so americium may really have no moment.", "r²SCAN puts the filled 5f levels of americium too high and the empty ones too low, so the real gap may be much wider than r²SCAN's, as it was by 1.5 to 2 eV in our tests of three dioxides.", "With spin–orbit coupling a gap in r²SCAN is usually too narrow, so it needn't be nearer the real one than the gap without.", "r²SCAN can choose the wrong magnetic order, or give one to a crystal that really has none."], "caution": "Some of these results are doubtful; see the notes after them.", "values": {"refractive_index_at_long_wavelengths": 2.35, "electronic_permittivity": 5.51, "refractive_index_at_589_nm": 2.67, "refractive_index_at_589_nm_by_polarisation": {"across c": 2.73, "along c": 2.56}, "birefringence_at_long_wavelengths": 0.116, "birefringence_at_589_nm": 0.177, "abbe_number": null, "onset_of_direct_absorption_at_1_per_μm_eV": 2.63, "onset_above_band_gap_eV": 0.03, "onset_of_direct_absorption_at_10_per_μm_eV": 2.63, "direct_absorption_at_589_nm_per_μm": 0, "efficiency_of_an_ideal_solar_cell_0.5_μm_thick_by_direct_absorption_percent": 10.0}, "structure": {"cell": {"a": 9.789, "c": 11.099}, "sites": [["Sc", "3a", 0, 0, 0], ["Sc", "3b", 0, 0, 0.5], ["Am", "18f", 0.0437, 0.2663, 0.2021], ["O", "18f", 0.0315, 0.1856, 0.8841], ["O", "18f", 0.0364, 0.2073, 0.4054]], "relaxed_in": "r²SCAN", "starting_structure": "a guess, made by putting other elements into another crystal's structure, with its cell estimated from like compounds, by learned potentials and a fit to DFT's volumes"}, "ground_state": {"method": "r²SCAN", "program": "dft", "energy_above_hull_meV_per_atom": 36, "magnetic_order": "ferromagnetic"}, "notes_on_the_results": {"notes": ["Spin–orbit coupling takes much of r²SCAN's gap, so this spectrum, which lacks it, may be far from the real one.", "Every transition is moved up by 2.39 eV, which makes the least direct gap 2.63 eV, as in HSE06. The band gap in HSE06 is 2.60 eV, and without phonons nothing is absorbed between the two.", "The transition across r²SCAN's least direct gap, at Γ, is weak: its Kane energy 2|p|²/m is 0.04 eV, as a mean over polarisations (0.06 across c and 0.00 along c). Several states lie at each end, and the Kane energy is summed over those at one end. No transition at that point up to 3.0 eV higher has a mean Kane energy of 1 eV. But absorption is strong just above that gap, so the transition across the least direct gap doesn't describe the edge.", "Up to 10 eV, the mean ε₂, smoothed by 0.1 eV, has peaks of 8.1 at 2.8 eV and 3.0 at 6.2 eV.", "The mean index rises by 0.7745 from 656 to 486 nm, for an Abbe number of 2.2, which doesn't count, since the crystal absorbs at or near those wavelengths.", "Sunlight (AM1.5G) offers 5.1 mA/cm² above the band gap of 2.60 eV, of which a film 500 nm thick on a mirror, with no reflection at its front, absorbs 4.7. With only the radiative loss of a perfect absorber with that gap, a film's efficiency would be 10.0%. That is as uncertain as the absorption near the edge.", "The shift exceeds the gap that it corrects, so the strength of the absorption near the edge is uncertain. Where that absorption is strong, the index is uncertain too, even at long wavelengths. In a magnet one shift for all transitions is crude, and those within an ion's own shell, which colour many such crystals, are missing. With Am, spin–orbit coupling could lower the edge by anything from almost nothing to about 1.2 eV, and no value from this spectrum is corrected for that. If p, d or f levels of Am form a band edge, spin–orbit coupling mixes them, which can brighten a weak or forbidden transition, though not one that parity forbids. r²SCAN misplaces the f levels of Am, so the transitions from or to them are unreliable."]}, "run_times": {"this_property": ["HSE06 single point with band energies, 2 runs (20 atoms, 3×3×3 k-mesh, bands at 5 k-points, spin-polarised): 6.7 to 8.0 min each on 16 vCPUs (Intel Xeon).", "PBEsol+U single point, 2 runs (20 atoms, 3×3×3 k-mesh, spin-polarised): 39 to 46 s each on 4 vCPUs (Intel Xeon).", "PBEsol+U search for the lowest filling of the orbitals (20 atoms, 3×3×3 k-mesh, spin-polarised, light settings): 9.2 min on 4 vCPUs (Intel Xeon).", "r²SCAN single point with independent-particle optics, 2 runs (20 atoms, 128 k-points, spin-polarised): 1.9 min (1 k-point for the optics, 106 empty bands) and 46 min (146 empty bands, k·p interpolation between the k-points) on 16 vCPUs (Intel Xeon).", "Together these used 17 vCPU-hours."]}}